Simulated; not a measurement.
{"formula": "Pd2MnSn", "space_group": "Fm-3m", "property": "surface energy and work function", "of": {"face": "(1 1 1)", "termination": "half a plane of Mn, with Pd at 0.92 Å beneath it as cut"}, "method": {"name": "r²SCAN on a slab", "program": "dft", "known_error": "In our r²SCAN tests on four faces of Fe and Ni, work functions were 0.25 to 1.0 eV too low, and Fe's mean surface energy matched measurement; other magnets' are untested."}, "notes": ["The slab was started in the crystal's magnetic order, and no other was tried at the face.", "The surface stress is rough: in our test on one face of a metal, it went from 0.8 to 1.9 N/m with the mesh and the thickness.", "The moments are sizes, for each element's outermost atoms, however deep those lie. Each is within a sphere whose radius is about 0.4 of its atom's shortest bond, so a change in that bond at the face changes the value by that alone.", "The cut leaves half of one plane on each side, and a face that ends in a whole plane can have very different values.", "The cut breaks 22.6 Pd–Mn (2.77 Å), 17.0 Mn–Sn (3.19 Å), 17.0 Pd–Pd (3.19 Å) and 11.3 Pd–Sn (2.77 Å) bonds per nm², for the two new faces together.", "The slab is bare and stoichiometric. A learned potential (PET-OMat) chose its cut and starting positions, from which r²SCAN relaxed it. A reconstruction may have been missed, and no other thickness was tried.", "The values leave out spin–orbit coupling.", "The remaining notes are on the crystal's structure and ground state.", "r²SCAN can give a metal moments that are too large, or that the real one lacks, and can choose the wrong order."], "values": {"surface_energy_J_per_m2": 1.34, "work_function_eV": 3.84, "tensile_surface_stress_averaged_over_directions_N_per_m": 0.5, "outer_atoms_move_out_from_slab_middle_A": {"Mn": -0.27}, "moment_within_spheres_of_topmost_atoms_μB": {"Mn": 4.27}, "their_moment_within_spheres_in_the_crystal_μB": {"Mn": 4.21}}, "structure": {"cell": {"a": 6.39}, "sites": [["Pd", "8c", 0.25, 0.25, 0.25], ["Mn", "4a", 0, 0, 0], ["Sn", "4b", 0.5, 0.5, 0.5]], "relaxed_in": "r²SCAN", "starting_structure": "a measured one from the Crystallography Open Database", "slab": {"atoms": 24, "thickness_A": 11.1, "surface_cell": {"a": 4.52, "b": 7.83, "gamma": 90.0}}}, "ground_state": {"method": "r²SCAN", "program": "dft", "energy_above_hull_meV_per_atom": 0, "magnetic_order": "ferromagnetic"}, "notes_on_the_results": {"notes": ["Another cut of this face gives 1.29 J/m², as the mean of its two sides."]}, "run_times": {"this_property": ["The learned potential PET-OMat, first guess at the structure, which DFT may not use (4 atoms): 10 s on 4 vCPUs (AMD EPYC).", "The learned potential PET-OMat, screening and relaxations of candidate slabs, 3 runs (at most 96 atoms): from 25 s (1 face) to 52 s (8 faces) on 16 vCPUs, summing to 1.9 min.", "r²SCAN relaxation in a fixed cell, 2 runs (spin-polarised, cell with vacuum): 4 s (20 atoms, 48 k-points, 5 steps) and 5 s (24 atoms, 40 k-points, 4 steps) on one H100 GPU.", "r²SCAN relaxation in a fixed cell, 3 runs (spin-polarised, cell with vacuum, 4 steps): from 21 s (12 atoms, 64 k-points) to 79 s (32 atoms, 32 k-points) on 16 vCPUs (AMD EPYC), summing to 2.0 min.", "r²SCAN single point, 5 runs (spin-polarised): from 46 s (4 atoms, 2,592 k-points) to 2.9 min (20 atoms, 108 k-points, cell with vacuum) on 4 vCPUs, summing to 7.8 min.", "r²SCAN single point, 4 runs (spin-polarised): from 22 s (12 atoms, 144 k-points, cell with vacuum) to 99 s (32 atoms, 72 k-points, cell with vacuum) on 16 vCPUs (AMD EPYC), summing to 3.5 min.", "r²SCAN single point (24 atoms, 84 k-points, spin-polarised, cell with vacuum): 5 s on one H100 GPU.", "Together these used 2.5 vCPU-hours and 13 s of an H100.", "These runs were for 5 cuts of its faces together."]}}